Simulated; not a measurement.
{"formula": "TiNb4Te8", "space_group": "P6_3/mmc", "property": "relaxed structure and formation energy", "method": {"name": "r²SCAN+rVV10", "program": "dft"}, "notes": ["A learned potential took the relaxation's first steps, and DFT finished it. No distortion of lower symmetry was looked for, except any that an order of spins or orbitals brings, so the crystal may be unstable against one.", "The values with spin–orbit coupling rest on a further run, with no atom moved and the spins started along c. All the others leave it out.", "The hull is built from a list of measured and predicted phases of these elements, in the same method. Most of those were relaxed by a learned potential and then loosely by DFT, which in a few left the potential's cell as it was.", "In our tests the cohesive energies of 22 transition metals missed by 0.4 eV per atom on average, and a compound carries its elements' errors in proportion.", "The states at the Fermi level are averaged over about 0.1 eV.", "A label such as Nb1 counts that element's sites, in the structure's order.", "The formation energy is relative to ω-Ti (lower in r²SCAN+rVV10 than its usual form), bcc Nb and trigonal Te.", "Our list of phases has no other structure of this formula, so none was compared.", "r²SCAN+rVV10 can give a metal moments that are too large, or that the real one lacks, and can choose the wrong order."], "caution": "Some of these results are doubtful; see the notes after them.", "values": {"formation_energy_eV_per_atom": -0.633, "energy_above_hull_meV_per_atom": 0, "cohesive_energy_eV_per_atom": 4.64, "band_gap_eV": 0.0, "states_at_fermi_level_per_eV_per_atom": 0.35, "unenhanced_sommerfeld_coefficient_mJ_per_K2_per_mol_of_atoms": 0.83, "density_g_per_cm3": 7.18, "volume_Å3_per_atom": 25.61, "magnetic_order": "antiferromagnetic", "kind_of_order_is_decided_in_this_method": false, "net_moment_μB_per_formula_unit": 0.0, "formation_energy_with_spin_orbit_eV_per_atom": -0.626, "band_gap_with_spin_orbit_eV": 0.0, "states_at_fermi_level_with_spin_orbit_per_eV_per_atom": 0.36, "dimensions_of_bonding": 3, "is_polar": false, "nearest_neighbours_Å": {"Ti–Te": 2.76, "Nb–Te": 2.77}, "neighbours": {"Ti": "6 Te at 2.76 Å and 2 Nb at 3.46 Å [TiTe₆ octahedron, angles 86 to 94°]", "Nb1": "6 Te at 2.80 Å and 2 Ti at 3.46 Å [NbTe₆ trigonal prism]", "Nb2": "6 Te (2 at 2.77 and 4 at 2.82 Å) and 2 Nb at 3.49 Å [NbTe₆ trigonal prism]", "Te1": "3 Nb at 2.77 Å", "Te2": "1 Ti at 2.76 Å and 3 Nb (1 at 2.80 and 2 at 2.82 Å)"}, "lowest_mixture_of_other_formulas": [{"formula": "Nb3Te4", "space_group": "P6_3/m", "share_of_atoms": 0.538, "formation_energy_eV_per_atom": -0.561, "structure_is_from": "the Materials Project"}, {"formula": "NbTe2", "space_group": "C2/m", "share_of_atoms": 0.231, "formation_energy_eV_per_atom": -0.547, "structure_is_from": "the Materials Project"}, {"formula": "TiTe2", "space_group": "P-3m1", "share_of_atoms": 0.231, "formation_energy_eV_per_atom": -0.83, "structure_is_from": "the Materials Project"}], "energy_above_that_mixture_meV_per_atom": -13}, "structure": {"cell": {"a": 7.45, "c": 13.854}, "sites": [["Ti", "2a", 0, 0, 0], ["Nb", "2b", 0, 0, 0.25], ["Nb", "6h", 0.4897, 0.9794, 0.25], ["Te", "4f", "1/3", "2/3", 0.1133], ["Te", "12k", 0.1689, 0.3378, 0.6227]], "relaxed_in": "r²SCAN+rVV10", "before_relaxation": {"source": "a guess, made by putting other elements into another crystal's structure, and relaxing or resizing it with learned potentials", "space_group": "P6_3/mmc", "cell": {"a": 7.481, "c": 13.943}, "sites": [["Ti", "2a", 0, 0, 0], ["Nb", "2b", 0, 0, 0.25], ["Nb", "6h", 0.488, 0.976, 0.25], ["Te", "4f", "1/3", "2/3", 0.1137], ["Te", "12k", 0.1683, 0.3366, 0.6232]]}}, "notes_on_the_results": {"notes": ["Through its 6 Te, Ti shares faces with 2 Nb, and corners with 12 Nb. Through its 6 Te, Nb1 shares faces with 2 Ti, and edges with 6 Nb. Through its 6 Te, Nb2 shares edges with 6 Nb, and corners with 4 Ti.", "The relaxed crystal is itself among the listed phases, one built by analogy with a form of TiNb₄S₈.", "The magnetic order is undecided, since the lowest states are too close to rank with confidence.", "The starting structure's symmetry leaves electrons in a partly filled degenerate level, so strains that split it were tried too, and led to this state.", "A distortion to a lower symmetry shifts atoms by up to 0.02 Å, which is averaged out in the structure that is given."], "on_the_method": {"known_error": "On compounds with a large volume per atom in our tests, it missed measured formation enthalpies by 0.06 eV per atom and volumes by 1.7% on average. Its competing phases and elements may have used any of our builds. Put on one zero, their energies agreed within 0.13 meV per atom in nine of ten, but about one magnetic run in fifty ended in another state."}}, "run_times": {"relaxation_and_ground_state": ["The learned potential PET-MAD, first guess at the structure, which DFT may not use (26 atoms): 15 s on 4 vCPUs (AMD EPYC).", "r²SCAN+rVV10 single point (26 atoms, 18 k-points, spin-polarised): 3.9 min on 4 vCPUs (Intel Xeon).", "r²SCAN+rVV10 single point, 8 runs (spin-polarised): from 23 s (26 atoms, 32 k-points, light settings) to 2.7 min (26 atoms, 196 k-points) on 16 vCPUs, summing to 9.4 min.", "r²SCAN+rVV10 relaxation (26 atoms, 75 k-points, spin-polarised, 8 steps): 7.8 min on 16 vCPUs (Intel Xeon).", "r²SCAN+rVV10 single point, 16 runs: from 9 s (26 atoms, 75 k-points, light settings) to 4.0 min (52 atoms, 96 k-points, spin-polarised) on 16 vCPUs, summing to 26 min.", "r²SCAN+rVV10 relaxation, 4 runs (spin-polarised): from 59 s (26 atoms, 75 k-points, 7 steps) to 3.7 min (52 atoms, 45 k-points, 5 steps) on 16 vCPUs, summing to 8.6 min.", "r²SCAN+rVV10 single point with band energies (52 atoms, 72 k-points, bands at 67 k-points, spin-polarised): 5.8 min on 16 vCPUs (Intel Xeon).", "r²SCAN+rVV10 single point with density of states (52 atoms, 16 k-points, 128-point k-mesh for the density of states, spin-polarised): 2.1 min on 16 vCPUs (Intel Xeon).", "r²SCAN+rVV10+SOC single point with density of states (52 atoms, 16 k-points, 128-point k-mesh for the density of states): 16 min on 16 vCPUs (Intel Xeon).", "Together these used 21 vCPU-hours."]}}